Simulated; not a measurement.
{"series": "C in place of Ga at the dislocations of GaSb", "what_changes": "the dislocation", "about": "These values are gathered from the members' own records, and the series may have further members that aren't given here. A pair of members is compared in the methods that have both. The methods disagree on it if two put it in opposite orders, each by more than any stated margin, and it's otherwise too close to tell if one is within that margin. Signs are counted likewise. A percentage is null where the mean size is within the margin. Agreement between methods doesn't show that they're right.", "quantities": [{"quantity": "the binding energy at the best place found, with the Fermi level at mid-gap unless a note says otherwise, in eV (positive for attraction)", "methods_and_checks": ["Plane-wave PAW DFT, on periodic arrays of dislocations 1 to 4 nm apart. r²SCAN relaxed the structures, and the other methods are single points. This kind of calculation missed its small check against measurements. In Si, r²SCAN binds neutral O 44% and neutral B 90% more strongly than measured, and neutral Au 53% more weakly, though measurements average over sites. A weaker check of sites, mostly against images of nitride alloys, passed with 9 of 10: in eight cases in GaN, AlN and diamond (four from one experiment) r²SCAN puts the solute on the observed side of the core, as its size alone would, and in GaN it picks the dislocation that gathers more Al, but not the one that gathers more Mg. Binding energies in other hosts, and the charge levels, are unchecked."], "members": [{"member": "90° Shockley partial (Ga core; double period)", "note": "Its charge is +1 at the core and +1 in the perfect crystal. The guest has left its site and is bonded to Ga, as when it changes places with a neighbour, both at the core and in the perfect crystal. Its record lists doubts.", "r²SCAN": 1.47, "HSE06": 1.56, "dielectric-dependent r²SCAN hybrid": 1.53}, {"member": "90° Shockley partial (Sb core; double period)", "note": "Its charge is −1 at the core and +1 in the perfect crystal. The guest has left its site and is bonded to Ga, as when it changes places with a neighbour, both at the core and in the perfect crystal. In r²SCAN the clean cell would itself take up charge at that Fermi level, so the neutral line isn't the true reference there. Its record lists other doubts.", "r²SCAN": 1.47, "HSE06": 1.54, "dielectric-dependent r²SCAN hybrid": 1.54}, {"member": "30° Shockley partial (Ga core)", "note": "Its charge is +1 at the core and +1 in the perfect crystal. The guest has left its site and is bonded to Ga, as when it changes places with a neighbour, both at the core and in the perfect crystal. Its record lists doubts.", "r²SCAN": 1.2, "HSE06": 1.29, "dielectric-dependent r²SCAN hybrid": 1.25}, {"member": "30° Shockley partial (Sb core)", "note": "Its charge is −1 at the core and +1 in the perfect crystal. The guest has left its site and is bonded to Ga, as when it changes places with a neighbour, both at the core and in the perfect crystal. Its record lists doubts.", "r²SCAN": 0.95, "HSE06": 0.96, "dielectric-dependent r²SCAN hybrid": 0.98}], "agreement": {"margin": 0.03, "all methods": {"on_each_member's_sign": {"agree": 4, "disagree": 0}, "on_each_pair's_order": {"agree": 5, "disagree": 0, "too_close_to_tell": 1}}, "HSE06 against r²SCAN": {"on_each_member's_sign": {"agree": 4, "disagree": 0}, "on_each_pair's_order": {"agree": 5, "disagree": 0, "too_close_to_tell": 1}, "mean_difference": 0.065, "mean_absolute_difference_as_percent_of_the_mean_size": 5.1, "mean_absolute_difference_in_changes_between_members_as_percent_of_their_mean_size": 14.2}, "dielectric-dependent r²SCAN hybrid against r²SCAN": {"on_each_member's_sign": {"agree": 4, "disagree": 0}, "on_each_pair's_order": {"agree": 5, "disagree": 0, "too_close_to_tell": 1}, "mean_difference": 0.0525, "mean_absolute_difference_as_percent_of_the_mean_size": 4.1, "mean_absolute_difference_in_changes_between_members_as_percent_of_their_mean_size": 7.1}}}]}